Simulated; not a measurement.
{"conductor": "Ir (fcc)", "boundary": "Σ9 (552)/(-1-12)[1-10] asymmetric tilt boundary", "disorientation_deg": 38.9, "series": ["The resistance of grain boundaries in Ir (fcc): the misorientation of the (114) twin, on other planes through [1-10]", "The resistance of the Σ9 (552)/(-1-12)[1-10] asymmetric tilt boundary in cubic conductors"], "method": "Landauer transmission at zero bias between two semi-infinite perfect crystals, from plane-wave PAW DFT in our DFT code, in r²SCAN, PBEsol, LAK (the meta-GGA of Lebeda, Aschebrock and Kümmel) and PBEsol+SOC (with spin–orbit coupling), all on one structure. The junction's potential comes from a slab of 202 atoms, with about 15 Å or more of each crystal, k-points that span 38 Å or more, a Gaussian smearing of 0.1 eV and no search for lower electronic states. Each crystal's potential comes from a bulk run of its own. The plane waves fade out smoothly around 570 eV in r²SCAN, 330 eV in PBEsol, 570 eV in LAK and 330 eV in PBEsol+SOC. The conductance per area, G, is averaged over the electrons' energies at 300 K, with the atoms at rest, and is summed over 239 inequivalent k-points in r²SCAN, which the program refined. With G₁ and G₂ the perfect crystals' ballistic conductances, the specific resistance is 1/G − (1/G₁ + 1/G₂)/2, a formula that takes the arriving electrons' directions to be randomised. 1 fΩ m² is 10⁻¹⁵ Ω m². In r²SCAN, PBEsol, LAK and PBEsol+SOC we left out the program's second self-consistent run, at 300 K and on refined k-points.", "structure_found_by": "The clean boundary is flat, ordered and at 0 K. 6,544 trials on interatomic potentials, ranked by the learned potential PET-MAD, proposed its forms. r²SCAN relaxed the best in a periodic bicrystal, whose boundaries are about 17 Å apart, and this is the lowest that ended soundly, or the simplest that ties with it. It was then set between two perfect crystals at r²SCAN's lattice, which were held at the offset of that bicrystal's grains, and r²SCAN relaxed the 23 Å between them again, in a slab with about 7 Å or more of each.", "tests": "On 15 ordered grain boundaries in 11 conductors, 25 Å of each crystal in the slab changed the resistance by at most 0.5%. Relaxing a region about 10 Å thicker around each of those boundaries changed its resistance by at most 2%. As a second code, SIESTA with TBtrans repeated 200 of our smaller ordered boundaries in PBEsol, on the same structures and by the same formula. Of those, 95 had a guest, and 183 were drawn at random. It gave no result on 2 more. Our DFT code's whole resistance differed from SIESTA's by a median 1.3%, and by at most 20%.", "lab_check": "This method missed its lab check. As a share of what measured polycrystals show for each boundary crossed, which is itself uncertain by up to twofold, the median resistance of clean coincidence boundaries was about 90% in Al, 20% in Cu and 20% in Ni. Against less certain measurements it was about 50% in Au and 80% in Mo. Aluminium's coherent twin resisted 9 times as much as in its one measurement, in each of two programs. Earlier studies by this method missed too, as real boundaries in bulk metals resisted more than the calculated ones.", "results": {"r²SCAN": {"specific_resistance_fOhm_m2": 0.602, "conductance_per_fOhm_m2": 0.9049, "perfect_crystal's_ballistic_conductance_per_fOhm_m2": {"lower grain": 1.98, "upper grain": 2.0}, "percent_of_channels_reflected": {"lower grain": 54.3, "upper grain": 54.7}, "percent_that_must_reflect_for_want_of_a_channel_at_the_same_wavevector_of_this_cell": {"lower grain": 3.0, "upper grain": 4.0}, "program's_estimate_of_the_k_sum's_error_in_the_conductance_percent": 0.5}, "PBEsol": {"specific_resistance_fOhm_m2": 0.588, "conductance_per_fOhm_m2": 0.9199, "perfect_crystal's_ballistic_conductance_per_fOhm_m2": {"lower grain": 2.0, "upper grain": 2.01}, "percent_of_channels_reflected": {"lower grain": 53.9, "upper grain": 54.3}, "percent_that_must_reflect_for_want_of_a_channel_at_the_same_wavevector_of_this_cell": {"lower grain": 4.0, "upper grain": 5.0}, "program's_estimate_of_the_k_sum's_error_in_the_conductance_percent": 0.7}, "LAK": {"specific_resistance_fOhm_m2": 0.634, "conductance_per_fOhm_m2": 0.8736, "perfect_crystal's_ballistic_conductance_per_fOhm_m2": {"lower grain": 1.95, "upper grain": 1.97}, "percent_of_channels_reflected": {"lower grain": 55.2, "upper grain": 55.6}, "percent_that_must_reflect_for_want_of_a_channel_at_the_same_wavevector_of_this_cell": {"lower grain": 3.0, "upper grain": 4.0}, "program's_estimate_of_the_k_sum's_error_in_the_conductance_percent": 0.5}, "PBEsol+SOC": {"specific_resistance_fOhm_m2": 0.637, "conductance_per_fOhm_m2": 0.8589, "perfect_crystal's_ballistic_conductance_per_fOhm_m2": {"lower grain": 1.89, "upper grain": 1.9}, "percent_of_channels_reflected": {"lower grain": 54.6, "upper grain": 54.9}, "percent_that_must_reflect_for_want_of_a_channel_at_the_same_wavevector_of_this_cell": {"lower grain": 4.0, "upper grain": 4.0}, "program's_estimate_of_the_k_sum's_error_in_the_conductance_percent": 0.7}}, "range_across_methods_as_percent_of_their_mean": 8.0, "resistivity_that_one_such_boundary_across_a_line_every_10_nm_would_add_uOhm_cm": {"r²SCAN": 6.02, "PBEsol": 5.88, "LAK": 6.34, "PBEsol+SOC": 6.37}, "copper_calculated_likewise": {"boundary": "Σ9 (552)/(-1-12)[1-10] asymmetric tilt boundary", "specific_resistance_fOhm_m2": {"r²SCAN": 0.186, "PBEsol": 0.183, "LAK": 0.192}, "this_boundary's_over_that": {"r²SCAN": 3.2, "PBEsol": 3.2, "LAK": 3.3}}, "the_boundary": {"about": "In r²SCAN, for the clean boundary in the periodic bicrystal. A bond joins atoms within 3.28 Å. An atom is disturbed if its neighbours lie, as a root mean square, over a tenth of the shortest bond from their places in either grain.", "lattice_constants_A": [3.845, 3.845, 3.845], "energy_J_m2": 1.435, "excess_volume_A3_per_A2": 0.29, "repeat's_area_A2": 54.3, "the_boundary's_plane_is": "no mirror or glide plane", "disturbed_atoms_per_nm2": 38.7, "net_bonds_missing_per_nm2": 22.1, "shortest_distances_A": {"bicrystal": {"Ir–Ir": 2.44}, "bulk": {"Ir–Ir": 2.72}}}, "its_electrons": {"method": "r²SCAN", "percent_reflected_at_0.15_eV_below_the_Fermi_level_at_it_and_0.15_eV_above": [55, 55, 54], "least_and_most_Bader_charge_e": {"between_the_crystals": {"Ir": [-0.05, 0.04]}, "in_the_lower_crystal": {"Ir": 0.0}}}, "structure": {"repeat_in_the_plane_A": [[2.7188, 0.0, 0.0], [0.0, 19.9791, 0.0]], "lower_crystal": {"fills_the_heights_below_A": 6.349, "vectors_A": [[-2.7188, 0.0, 0.0], [0.0, -19.9791, 0.0], [1.3594, -5.9197, 0.2616]], "atoms_A": [["Ir", 1.359, 9.99, 9.357]]}, "atoms_between_A": [["Ir", 0.0, 15.169, 6.469], ["Ir", 1.359, 9.247, 6.74], ["Ir", 0.0, 3.331, 7.009], ["Ir", 1.359, 17.398, 7.255], ["Ir", 0.0, 11.47, 7.523], ["Ir", 1.359, 5.546, 7.81], ["Ir", 0.0, 19.625, 8.064], ["Ir", 1.359, 13.687, 8.29], ["Ir", 0.0, 7.768, 8.57], ["Ir", 1.359, 1.867, 8.843], ["Ir", 0.0, 15.921, 9.068], ["Ir", 1.359, 9.985, 9.346], ["Ir", 0.0, 4.065, 9.651], ["Ir", 1.359, 18.148, 9.872], ["Ir", 0.0, 12.207, 10.14], ["Ir", 1.359, 6.291, 10.43], ["Ir", 0.0, 0.393, 10.677], ["Ir", 1.359, 14.433, 10.875], ["Ir", 0.0, 8.519, 11.201], ["Ir", 1.359, 2.577, 11.519], ["Ir", 0.0, 16.655, 11.659], ["Ir", 1.359, 10.714, 11.973], ["Ir", 0.0, 4.83, 12.26], ["Ir", 1.359, 18.889, 12.492], ["Ir", 0.0, 12.946, 12.701], ["Ir", 1.359, 7.058, 13.026], ["Ir", 0.0, 1.106, 13.422], ["Ir", 1.359, 15.13, 13.461], ["Ir", 0.0, 9.262, 13.829], ["Ir", 1.359, 3.362, 14.073], ["Ir", 0.0, 17.32, 14.22], ["Ir", 1.359, 11.537, 14.56], ["Ir", 0.0, 5.663, 14.897], ["Ir", 1.359, 19.414, 15.114], ["Ir", 0.0, 13.732, 15.347], ["Ir", 1.359, 7.863, 15.76], ["Ir", 1.359, 15.941, 15.983], ["Ir", 0.0, 10.099, 16.362], ["Ir", 0.0, 3.494, 16.361], ["Ir", 0.0, 0.958, 16.625], ["Ir", 1.359, 12.304, 17.168], ["Ir", 1.359, 5.621, 17.231], ["Ir", 0.0, 18.006, 17.279], ["Ir", 1.359, 9.043, 18.308], ["Ir", 1.359, 2.488, 18.388], ["Ir", 1.359, 15.799, 18.411], ["Ir", 0.0, 13.597, 19.055], ["Ir", 0.0, 0.222, 19.076], ["Ir", 0.0, 6.889, 19.118], ["Ir", 1.359, 11.329, 19.772], ["Ir", 1.359, 18.037, 19.786], ["Ir", 1.359, 4.696, 19.837], ["Ir", 0.0, 9.135, 20.608], ["Ir", 0.0, 2.49, 20.666], ["Ir", 0.0, 15.789, 20.678], ["Ir", 1.359, 0.246, 21.409], ["Ir", 1.359, 13.562, 21.418], ["Ir", 1.359, 6.925, 21.457], ["Ir", 0.0, 11.353, 22.158], ["Ir", 0.0, 18.014, 22.174], ["Ir", 0.0, 4.702, 22.201], ["Ir", 1.359, 9.147, 22.992], ["Ir", 1.359, 15.802, 23.012], ["Ir", 1.359, 2.477, 23.012], ["Ir", 0.0, 13.58, 23.765], ["Ir", 0.0, 0.26, 23.764], ["Ir", 0.0, 6.927, 23.781], ["Ir", 1.359, 11.357, 24.523], ["Ir", 1.359, 18.019, 24.542], ["Ir", 1.359, 4.698, 24.55], ["Ir", 0.0, 9.141, 25.338], ["Ir", 0.0, 15.795, 25.345], ["Ir", 0.0, 2.477, 25.353], ["Ir", 1.359, 13.58, 26.122], ["Ir", 1.359, 6.923, 26.132], ["Ir", 1.359, 0.258, 26.122], ["Ir", 0.0, 18.021, 26.901], ["Ir", 0.0, 4.703, 26.906], ["Ir", 0.0, 11.364, 26.894], ["Ir", 1.359, 15.803, 27.699], ["Ir", 1.359, 2.486, 27.701], ["Ir", 1.359, 9.148, 27.691], ["Ir", 0.0, 13.582, 28.48], ["Ir", 0.0, 0.265, 28.482], ["Ir", 0.0, 6.925, 28.485], ["Ir", 1.359, 11.363, 29.258], ["Ir", 1.359, 18.023, 29.257], ["Ir", 1.359, 4.706, 29.264]], "upper_crystal": {"fills_the_heights_above_A": 29.659, "vectors_A": [[2.7188, 0.0, 0.0], [0.0, 6.6597, 0.0], [-1.3594, -2.2199, 0.7849]], "atoms_A": [["Ir", 1.359, 0.261, 26.127]]}}, "run_times": ["r²SCAN relaxation between two leads, in our DFT code (142 atoms): 588 s on 32 vCPUs (AMD EPYC).", "r²SCAN transmission in our DFT code (202 atoms): 8,321 s on 32 vCPUs (Intel Xeon).", "PBEsol transmission in our DFT code (202 atoms): 2,333 s on 32 vCPUs (AMD EPYC).", "LAK transmission in our DFT code (202 atoms): 3,737 s on 32 vCPUs (Intel Xeon).", "PBEsol+SOC transmission in our DFT code (202 atoms): 773 s on one H100."]}